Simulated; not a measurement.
{"title": "Cl₂ breaking the last Ge–Ge back bond of (*Ge)GeF₃, on Ge(110), with one F on each top Ge atom (after 2 F₂)", "sort": "cleavage of the last back bond", "process": "chemical etching, by neutral molecules or atoms in a vacuum, with no ions, light or solvent", "equation": "(*Ge)GeF₃ + Cl₂(g) → *GeCl + GeClF₃(g)", "notation": "A star marks an atom that is bound to the rest of the solid, a dot a dangling bond, and (g) one molecule or atom in the gas.", "surface": "Ge(110), with one F on each top Ge atom. It was made from the H-ended face, with F in place of each H. The surface had already been through (*Ge)(*GeF)₂GeF + F₂(g) → (*Ge)(*GeF)GeF₂ + *GeF₂. Then came (*Ge)(*GeF)GeF₂ + F₂(g) → (*Ge)GeF₃ + *GeF₂. Each earlier step gave the lowest such product that a search found, whatever its barrier.", "molecules": ["Cl₂, chlorine"], "series": [{"series": "A molecule breaks one of a surface atom's bonds (the proton's relay: none; the surface: Ge(110), with one F on each top Ge atom; the site: 1; the bond: to *Ge (a back bond); the atom's end groups: F₃; the atom's bonds to the solid: 1; the earlier steps: 2 × F₂)", "what_changes": "the etchant", "here": "Cl₂"}, {"series": "A molecule breaks one of a surface atom's bonds (the etchant: Cl₂; the proton's relay: none; the atom's end groups: F₃; the atom's bonds to the solid: 1; the earlier steps: 2 × F₂; the kind of bond: one to the solid)", "what_changes": "the surface and its site", "here": "Ge(110), with one F on each top Ge atom; site 1; (*Ge)GeF₃; bond to *Ge (a back bond)"}, {"series": "A molecule breaks one of a surface atom's bonds (the etchant: Cl₂; the proton's relay: none; the surface: Ge(110), with one F on each top Ge atom; the site: 1; the atom's end groups at first: F; the kind of bond: one to the solid; the earlier steps' gas: F₂)", "what_changes": "the number of earlier steps on that atom", "here": "2, (*Ge)GeF₃, bond to *Ge (a back bond)"}], "method": {"slab": "The slab was cut from the bulk crystal, with 5 atomic layers and an H-capped back. The lowest layer and its H are held. For this record DFT relaxed all but the 24 held atoms of the slab's 88 (Ge₆₀H₁₂F₁₆), in a periodic cell of 12.00 by 11.31 Å at 90° (1.36 nm²) that is 22.5 Å high.", "dft": "Plane-wave PAW DFT, with a cutoff of 570 eV (around which the plane waves fade out), a 2×2 mesh of k-points shifted from Γ by 0.5 and 0.5 of a step, Gaussian smearing of 0.01 eV and a dipole correction. Each gas is one molecule in a box, at the same cutoff. Structures were converged on r²SCAN+rVV10's own forces, to 0.03 eV/Å unless a doubt says otherwise, by our optimiser, in which a learned potential only chooses the next point. Each energy is then a single point with a search for lower electronic states, magnetic ones included. The values in HSE06-D3(BJ), rev-vdW-DF2, RPBE and ωB97M-V are such single points on r²SCAN+rVV10's structures, and not those methods' own minima or saddles. RPBE has no dispersion term, so can put a state that dispersion binds, as it does a large adsorbed molecule, far too high.", "search": "Paths were searched with the potential PET-MAD (PET-MAD-S 1.6, learned from r²SCAN without spin), with D3(BJ) added. From 1 choice of reacting atoms it relaxed 80 poses with the bonds half made, tried to climb from 16 of them to saddles, and drove the bonds from 26 other starts, and found 0 paths. A path, or another reaction altogether, may exist. Beside those counts, a second search from 40 new starts, with another learned potential, offered DFT no further path. Paths that begin after some other reaction were refused. That was so for 6 of the first search's tries, so another reaction may come first. The lowest product was also sought by a second search, from new starts. A further try sought open lines along which to lead the etchant to the bond, but none looked promising in PET-MAD, so DFT followed none.", "zero_point_terms": "They are harmonic, from the vibrations of 13 atoms at and around the reacting bonds, with all the others held.", "warnings": "The optimiser's points go through the program's interface for dynamics, which can warn of a trajectory's energy whenever the search jumps to an unrelated structure. A real change of electronic state at a given structure shows against its single point, and is then listed as a doubt."}, "known_errors": ["Where 17 saddles from the same search were set against experiments, mostly for small molecules on silicon and metals, r²SCAN+rVV10's energy from the gas was off by 0.38 eV on average (70% of their mean size), and too low in 16. Against seven measured activation energies of eliminations from silanes, halodisilanes and germanes in the gas, r²SCAN+rVV10 with zero-point terms was off by 0.18 eV on average (8%), and missed our mark on the changes between like reactions (0.28 eV off, or about 100% of their mean size). On those molecules ωB97M-V (7%) and CCSD(T) (5%) met our marks. The highest step of one atom's removal didn't predict the measured activation energies of eight whole etches of Si and SiO₂, and missed our mark. Three of those, all by halogens or their atoms, had a stage for which no path to a stable product was found, and the other five were off by 0.8 eV on average (about 80%).", "In a random 44 steps with a whole barrier, a harder search from another seed moved that by a mean 0.04 eV (3%), and lowered no highest saddle by over 0.05 eV, but in two it found only a barrier 0.3 or 0.5 eV (5 or 48%) higher. Of eight with a partial or stray path, it lowered one by 1.05 eV (75% of those barriers' mean). Of 11 with no barrier, it gave a saddle in one. ", "Energies are electronic ones, extrapolated to no smearing, with no zero-point, thermal or entropy terms and no spin–orbit coupling. They hold for this slab and coverage, and the slab's size wasn't varied for this case.", "A surface that earlier steps prepared may not be in its lowest form. ", "The earlier steps leave the group in a pit, where its neighbours' new atoms can press on it, and its leaving relieves that strain. "], "doubts": ["In this step both of the molecule's halves form new bonds. A step in which one atom is taken and the rest escapes as a radical wasn't searched, and may be easier."], "reacting_bonds": {"mechanism_searched": "The reacting Ge atom gains Cl, and the Ge atom from which it parts gains Cl.", "where_the_product's_search_began": "directly", "bonds_to_form": ["Ge49–Cl89", "Ge45–Cl90"], "bonds_to_break": ["Cl89–Cl90", "Ge49–Ge45"]}, "outcome": "No path for this step was found, so the barrier is unknown. The search ended thus: “The search with the potential found no path.” The product is the lowest that a separate search with the potential found, relaxed by DFT.", "values": [{"quantity": "barrier", "definition": "No path was found.", "eV": null}, {"quantity": "reaction energy", "definition": "The energy of the products apart less that of the reactants apart. It's negative where the step releases energy.", "eV": {"r²SCAN+rVV10": -2.68, "HSE06-D3(BJ)": -2.8, "rev-vdW-DF2": -2.65, "RPBE": -3.4, "ωB97M-V": -2.67}, "agreement": "The slab's 4 methods with dispersion agree on the sign, and span 0.15 eV, or 6% of r²SCAN+rVV10's value. RPBE, without dispersion, has the same sign as r²SCAN+rVV10.", "zero_point_term_to_add_eV": {"r²SCAN+rVV10": 0.02}}], "states": {"about": "All of these are r²SCAN+rVV10's, unless a key names another method. An atom's number is its place in the cell, and a bonded neighbour is any atom within about 1.3 times the sum of the covalent radii, which at a saddle can be a mere contact. Bader's charges are left out where their basins were doubtful, and on a slab with covalent bonds between like atoms, where their signs can mislead. Löwdin's are on another scale, and are too positive by the electrons that their orbitals miss, as their mean shows. A slab's gap and edges are those of the whole thin slab at its k-points, surface states and underside included, so they aren't the material's own. Those points omit Γ, so they can overstate even the slab's gap, and serve only to compare states. Where a molecule has no bound empty level, its LUMO is a state of its box. The dipole is the whole cell's, and is positive where its positive end is on top.", "in_order": [{"state": "the surface before the step", "is": "a minimum", "lengths_Å": {"Ge49–Ge45": 2.42}, "bonded_neighbours_Å": {"Ge45": "Ge49 2.42, Ge37 2.43, Ge39 2.45, Ge28 2.47", "Ge49": "F73 1.72, F85 1.72, F87 1.75, F86 2.32, Ge45 2.42"}, "loewdin_charges_e": {"Ge45": -0.02, "Ge49": 1.45, "mean of all atoms": 0.03}, "gap_eV": {"r²SCAN+rVV10": 2.0, "HSE06-D3(BJ)": 2.4}, "band_edges_from_the_vacuum_eV": {"r²SCAN+rVV10": {"highest_filled": -7.65, "lowest_empty": -5.65}, "HSE06-D3(BJ)": {"highest_filled": -7.96, "lowest_empty": -5.57}}, "dipole_e_Å": -2.04}, {"state": "the arriving gas", "is": "a molecule of Cl₂", "lengths_Å": {"Cl89–Cl90": 1.99}, "bonded_neighbours_Å": {"Cl89": "Cl90 1.99", "Cl90": "Cl89 1.99"}, "loewdin_charges_e": {"Cl89": 0.05, "Cl90": 0.05, "mean of all atoms": 0.05}, "homo_lumo_gap_eV": {"r²SCAN+rVV10": 3.47, "HSE06-D3(BJ)": 4.75}}, {"state": "the surface after the step", "is": "a minimum", "lengths_Å": {"Ge45–Cl90": 2.21}, "bonded_neighbours_Å": {"Ge45": "Cl90 2.21, Ge28 2.43, Ge39 2.43, Ge37 2.44", "Cl90": "Ge45 2.21"}, "loewdin_charges_e": {"Ge45": 0.29, "Cl90": -0.18, "mean of all atoms": 0.03}, "gap_eV": {"r²SCAN+rVV10": 2.02, "HSE06-D3(BJ)": 2.42}, "band_edges_from_the_vacuum_eV": {"r²SCAN+rVV10": {"highest_filled": -7.64, "lowest_empty": -5.62}, "HSE06-D3(BJ)": {"highest_filled": -7.95, "lowest_empty": -5.53}}, "dipole_e_Å": -2.02}, {"state": "the leaving gas", "is": "a molecule of GeClF₃", "lengths_Å": {"Ge49–Cl89": 2.08}, "bonded_neighbours_Å": {"Ge49": "F85 1.69, F73 1.69, F87 1.69, Cl89 2.08", "Cl89": "Ge49 2.08"}, "loewdin_charges_e": {"Ge49": 1.79, "Cl89": -0.17, "mean of all atoms": 0.05}, "homo_lumo_gap_eV": {"r²SCAN+rVV10": 6.7, "HSE06-D3(BJ)": 7.78}}]}, "structures": {"about": "Positions in Å of the reacting groups and the atoms that hold them, with the vacuum along +z. The minima and saddles are r²SCAN+rVV10's. The slab is periodic in its plane, so two bonded atoms may be printed a cell apart.", "the surface before the step": "Ge28 5.99 1.43 11.30; Ge37 3.97 -1.56 13.17; Ge39 8.06 -1.52 13.23; Ge45 5.99 -0.21 13.15; Ge49 5.96 0.29 15.52; F73 4.75 0.93 16.56; F85 7.47 0.83 16.17; F86 5.61 2.43 14.71; F87 5.98 -1.35 16.15", "the surface after the step": "Ge28 6.00 1.44 11.19; Ge37 3.98 -1.48 13.19; Ge39 8.02 -1.48 13.18; Ge45 6.00 -0.12 13.06; F86 4.74 3.16 16.65; Cl90 6.00 1.09 14.90"}, "run_times": ["r²SCAN+rVV10 relaxation, with the learned potential PET-MAD choosing the steps, 15 runs (84 to 90 atoms): 72 to 451 s each on 16 vCPUs (AMD EPYC, Intel Xeon).", "r²SCAN+rVV10 single point, with a search for lower electronic states, 21 runs (84 to 90 atoms): 165 to 1,533 s each on 16 vCPUs (AMD EPYC, AMD EPYC 9755, Intel Xeon, Intel Xeon 6975P-C).", "search for the lowest product with the learned potential PET-MAD and D3(BJ), 3 runs (86 to 90 atoms): 184 to 246 s each on 16 vCPUs (AMD EPYC).", "r²SCAN+rVV10 relaxation of a molecule in the DFT code, with the learned potential PET-MAD choosing the steps, 4 runs (2 to 5 atoms): 16 to 23 s each on 8 vCPUs (AMD EPYC).", "r²SCAN+rVV10 single point of a molecule in the DFT code, with a search for lower electronic states, 4 runs (2 to 5 atoms): 18 to 64 s each on 8 vCPUs (AMD EPYC, AMD EPYC 9755, Intel Xeon).", "relaxations with the learned potential PET-MAD and D3(BJ) (88 atoms): 264 s on 8 vCPUs (AMD EPYC).", "search for the step's paths with the learned potential PET-MAD and D3(BJ), 2 runs (90 atoms): 1,920 to 4,087 s each on 16 vCPUs (Intel Xeon).", "starts for a second search with the learned potential PET-MAD and D3(BJ), 2 runs (90 atoms): 251 to 329 s each on 8 vCPUs (AMD EPYC, Intel Xeon).", "searches for saddles and their ends with a learned potential, and not DFT, 2 runs (90 atoms): 106 to 349 s each on one shared H100.", "first guesses at the step's saddles with the learned potential PET-MAD and D3(BJ) (90 atoms): 275 s on 16 vCPUs (AMD EPYC).", "relaxations with a learned potential, and not DFT (85 atoms): 11 s on one shared H100.", "checks of the proposed structures with the learned potential PET-MAD and D3(BJ) (90 atoms): 52 s on 8 vCPUs (AMD EPYC).", "rev-vdW-DF2 single point of a molecule in the DFT code, with a search for lower electronic states, 2 runs (2 to 5 atoms): 14 to 34 s each on 8 vCPUs (AMD EPYC, Intel Xeon).", "RPBE single point of a molecule in the DFT code, with a search for lower electronic states, 2 runs (2 to 5 atoms): 6 to 12 s each on 8 vCPUs (AMD EPYC, AMD EPYC 9755).", "HSE06-D3(BJ) single point of a molecule in the DFT code, with a search for lower electronic states, 2 runs (2 to 5 atoms): 15 to 77 s each on 8 vCPUs (AMD EPYC, Intel Xeon).", "ωB97M-V single point of a molecule in the DFT code, with a search for lower electronic states, 2 runs (2 to 5 atoms): 20 to 113 s each on 8 vCPUs (AMD EPYC, Intel Xeon).", "rev-vdW-DF2 single point, with a search for lower electronic states, 3 runs (85 to 88 atoms): 86 to 309 s each on 16 vCPUs (AMD EPYC, Intel Xeon).", "RPBE single point, with a search for lower electronic states, 3 runs (85 to 88 atoms): 83 to 217 s each on 16 vCPUs (AMD EPYC, Intel Xeon).", "HSE06-D3(BJ) single point, with a search for lower electronic states, 3 runs (85 to 88 atoms): 27 to 30 s each on one H100.", "ωB97M-V single point, with a search for lower electronic states, 2 runs (85 to 88 atoms): 73 to 78 s each on one H100.", "r²SCAN+rVV10 force constants by finite differences in the DFT code, 6 runs (85 to 90 atoms): 1,610 to 13,794 s each on 16 vCPUs (AMD EPYC 9755, Intel Xeon 6975P-C).", "r²SCAN+rVV10 force constants by finite differences in the DFT code, 2 runs (2 to 5 atoms): 26 to 225 s each on 8 vCPUs (AMD EPYC, Intel Xeon).", "r²SCAN+rVV10 search for saddles and their ends in the DFT code, with the learned potential PET-MAD choosing the steps, 2 runs (90 atoms): 7,950 to 10,503 s each on 16 vCPUs (AMD EPYC, Intel Xeon).", "rev-vdW-DF2 single points on 3 structures in the DFT code, with a search for lower electronic states (90 atoms): 551 s on 16 vCPUs (AMD EPYC).", "RPBE single points on 3 structures in the DFT code, with a search for lower electronic states (90 atoms): 473 s on 16 vCPUs (AMD EPYC).", "HSE06-D3(BJ) single points on 3 structures in the DFT code, with a search for lower electronic states (90 atoms): 106 s on one H100.", "single points of a molecule or a capped cluster in HSE06-D3(BJ), ωB97M-V, r²SCAN+rVV10, in a triple-zeta basis, in the DFT code, 3 runs (26 to 28 atoms): 36 to 43 s each on 16 vCPUs (AMD EPYC, AMD EPYC 9755).", "single points of a molecule or a capped cluster in HSE06-D3(BJ), ωB97M-V, r²SCAN+rVV10, in a triple-zeta basis, in the DFT code (2 atoms): 4 s on 8 vCPUs (AMD EPYC).", "search for open lines to the bond with the learned potential PET-MAD and D3(BJ) (90 atoms): 736 s on 16 vCPUs (AMD EPYC)."]}